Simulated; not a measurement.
{"film": "amorphous In–Ga–Zn oxide (In:Ga:Zn = 4:2:3)", "defect": "an oxygen vacancy", "method": "Plane-wave PAW DFT in VASP 6.6.1, with the potentials In_d, Ga_d_GW, Zn, O and H, at 450 eV, in a periodic amorphous cell of about 72 metal atoms, made self-consistent at the one k-point (¼, ¼, ¼). Each run begins with a rough one in PBEsol, which in a charged cell gives a BRMIX warning, as it starts from neutral atoms. Every run is a single point at a structure that r²SCAN relaxed in our DFT code, in a cell that a learned potential had quenched. A defect's structure is a minimum from a search about one site. It needn't be the lowest there, nor its charge the stable one. The cell has one defect for about 100 O, and a uniform background cancels any charge. Its O are matched to the perfect film's by the least movement, which also names any vacant site, and a distance from the defect is from the nearest of that site and its H. r²SCAN and LAK are meta-GGAs, and HSE06 is a screened hybrid. A shift is a core electron's binding energy, as XPS sees it, less its element's mean in the perfect cell. An initial-state shift has no hole, and is that of the depth of r²SCAN's 1s level, for the metals too. A shift with the hole comes from the cost in total energy of taking an electron from one atom's O 1s, In 3d, Ga 2p or Zn 2p shell and out of the cell, while the valence electrons relax, without spin, and the atoms and the other core electrons are held. That cost less the 1s level's depth is set against its mean over eight O, or two atoms of that metal, drawn at random from the perfect cell, and the difference is added to the initial-state shift. A defect's cell is aligned with the perfect one on the levels of the half of the atoms that lie furthest from the defect. The atoms described are any hydroxyl's O, the nearest metal to any H on metal and, where electrons are trapped, the nearby metal or pair of metals whose spheres gain most s electrons in r²SCAN. Beside an H, those must also match the metals that hold the electrons in our DFT code. If that leaves no O or no metal, the most changed one is added, which is that within 4 Å whose 1s level the defect moves most, up or down. In, Ga and Zn count as bonded to O within 2.65, 2.35 and 2.5 Å, and to H within 2.45, 2.2 and 2.25, and H to O within 1.3.", "film's_making": "The film is modelled by 6 cubic, periodic and stoichiometric cells of 168 atoms, with no surface and no hydrogen of their own. A learned potential cooled each from a melt, at 10 K/ps from 1,900 to 700 K, at no pressure. 2 more of this film's cells were dropped for beginning to crystallise. r²SCAN relaxed the cells to zero pressure, though a cube keeps a shear stress of about 1 GPa, and aged them: it put a vacancy (neutral, and +2) or a proton at each O, or a hydride beside each metal atom, relaxed, undid that and relaxed again, and kept any form that was over 0.04 eV lower with no O–O or metal–metal bond. A wider search can still find lower ones. A sputtered or ALD film isn't made so, and its structure may differ.", "known_errors": "An initial-state shift can have the wrong sign beside a defect: in our first 450 or so defects, r²SCAN's hole added 0.4 to 1.0 eV at a hydroxyl, and took 0.3 to 1.0 eV from a metal with trapped electrons, 0.2 ± 0.1 from a hydride's metal and 0.1 ± 0.2 from an O beside a vacancy. Beside a charged defect that was alone, with no free carriers, the shifts would be roughly 0.2 eV higher for each positive charge and lower for each negative one, which can be 100% of them, and that isn't added. The few drawn atoms leave the zero of the shifts with a hole unsure by about 0.04 eV, or 8% of a shift of 0.5 eV. In five defects' cells, a cutoff of 600 eV or four k-points moved r²SCAN's shifts by at most 0.01 eV, or 2% of their mean size. Between gases, such shifts were within about 5% of those of PySCF with all electrons, though each metal had only two or three gases. No larger cell was tried, and no second code has repeated a film.", "lab_check": "Against hydroxyls' measured O 1s shifts in eight crystalline hydroxides and oxyhydroxides, r²SCAN's were 14% (0.16 eV) off on average, mostly too small, which passes our bar of 25%. LAK's and HSE06's were 12% off. In amorphous InGaZnO₄, ZnGa₂O₄ and ZnAl₂O₄, seven separations of O 1s from a metal's line, less the same in that metal's own oxide, were 92% (0.23 eV) off in r²SCAN, which misses that bar, though the sources themselves scatter by 0.1 to 0.3 eV. The shifts of metal–metal bonds in GaSe and InSe had the right sign and were 33% too small, but are too few for a test. No shift at a vacancy or a hydride was checked.", "series": "XPS shifts: oxygen vacancies in amorphous In–Ga–Zn oxide (In:Ga:Zn = 4:2:3)", "cell": {"name": "cell 2, site 107", "atoms_with_no_defect": "In32 Ga16 Zn24 O96", "side_Å": 12.93, "film's_density_g/cm³": 6.04}, "charge": "0", "metals_about_the_vacant_site_in_the_perfect_film": "InGaZn2", "atoms_within_4_Å_of_the_defect_or_described_below,_by_their_numbers_in_this_cell,_xyz_in_Å": "the vacant site: 0.00 0.00 0.00; Ga 42: 0.41 1.31 0.98; Zn 51: 0.99 0.55 -1.56; Zn 71: 1.63 -1.05 0.27; O 117: -1.98 -0.32 -1.90; O 103: -0.43 1.00 2.65; In 18: -2.60 -1.25 -0.09; O 114: -0.47 2.97 0.63; O 127: 0.61 -1.77 2.47; O 118: 2.76 -0.51 -1.44; O 125: -2.24 -1.08 1.96; O 75: 1.40 -2.78 -0.65; O 101: 0.89 2.52 -1.73; Ga 40: -0.75 -0.71 3.08; O 110: 2.12 2.06 1.38; O 99: 0.59 -0.12 -3.28; O 122: 3.19 -0.92 1.43; Ga 33: -1.08 -0.86 -3.44; In 17: -1.07 3.29 -1.46; O 163: -2.14 -3.05 -0.95; Zn 63: 2.48 2.99 -0.39; In 0: -0.22 -3.66 -1.59", "atoms": [{"line": "O 1s of atom 117", "is": "the most changed O within 4 Å", "neighbours_(and_how_many_O_each_metal_has)": "Ga at 1.87 Å (4 O), In at 2.13 Å (4 O), In at 2.16 Å (5 O)", "from_the_defect_Å": 2.76, "in_the_perfect_film": "Ga at 1.84 Å (4 O), In at 2.10 Å (5 O), In at 2.13 Å (5 O)", "moved_from_there_Å": 0.34, "initial-state_shift_in_r²SCAN_eV": -0.08, "of_which_the_change_from_the_perfect_film_eV": 0.22, "shift_with_the_hole_eV": {"r²SCAN": -0.15, "LAK": -0.12, "HSE06": -0.13}}, {"line": "Ga 2p of atom 42", "is": "a metal with a share of the trapped electrons", "neighbours": "O at 1.89, 1.91 and 1.91 Å; nearest metal Zn at 2.71 Å", "from_the_defect_Å": 1.69, "in_the_perfect_film": "O at 1.83, 1.85, 1.86 and 1.88 Å; nearest metal Zn at 3.05 Å", "moved_from_there_Å": 0.27, "s_electrons_gained_in_r²SCAN": 0.08, "initial-state_shift_in_r²SCAN_eV": 0.39, "of_which_the_change_from_the_perfect_film_eV": 0.09, "shift_with_the_hole_eV": {"r²SCAN": -0.13, "LAK": -0.13, "HSE06": -0.15}}], "other_atoms_within_4_Å": {"columns": "the atom (and its neighbours), its distance from the defect in Å, its initial-state shift in r²SCAN, and the change in that from the perfect film, in eV", "rows": ["Zn 51 (3 O, was 4 O) 1.92 0.83 0.75", "Zn 71 (3 O, was 5 O) 1.96 0.85 0.57", "O 103 (InGa2) 2.87 0.28 -0.14", "In 18 (4 O, was 5 O) 2.89 0.85 0.22", "O 114 (In2GaZn) 3.08 0.29 -0.18", "O 127 (Ga2Zn, was Ga2Zn2) 3.10 0.68 -0.11", "O 118 (InGaZn2) 3.16 -0.15 -0.04", "O 125 (In2GaZn) 3.17 0.81 0.15", "O 75 (In3Zn) 3.18 0.15 0.00", "O 101 (In2Zn2) 3.18 0.15 -0.04", "Ga 40 (4 O) 3.25 0.26 0.00", "O 110 (GaZn3) 3.26 0.28 -0.19", "O 99 (InGaZn) 3.34 -0.46 0.05", "O 122 (Zn4) 3.61 0.12 -0.04", "Ga 33 (4 O) 3.71 -0.21 0.16", "In 17 (5 O) 3.75 0.09 -0.03", "O 163 (In2Ga) 3.85 0.20 0.17", "Zn 63 (5 O) 3.91 0.12 0.02", "In 0 (5 O) 4.00 0.23 0.06"]}, "initial-state_shifts_in_r²SCAN_of_the_cell's_95_O": {"mean_change_from_the_perfect_film_of_the_12_within_4_Å_eV": -0.01, "greatest_eV": {"here": 0.81, "at_the_same_sites_in_the_perfect_film": 0.79}, "number_over_+0.8_eV": {"here": 1, "at_the_same_sites_in_the_perfect_film": 0}}, "mean_seconds_for_one_hole_on_16_vCPUs,_with_the_last_two_starting_from_r²SCAN's_orbitals": {"the start in PBEsol": 276, "r²SCAN": 444, "LAK": 620, "HSE06": 2998}, "run_times": ["r²SCAN ground state, with core levels and field gradients, in VASP, 2 runs (167 to 168 atoms): 508 to 1,368 s each on 16 vCPUs (AMD EPYC, Intel Xeon).", "single points with a core hole in r²SCAN, then LAK, then HSE06, in VASP, 2 runs (167 atoms): 3,451 to 5,230 s each on 16 vCPUs (AMD EPYC).", "LAK ground state, with core levels and field gradients, in VASP (167 atoms): 990 s on 16 vCPUs (AMD EPYC).", "HSE06 ground state, with core levels and field gradients, in VASP (167 atoms): 3,853 s on 16 vCPUs (AMD EPYC)."]}